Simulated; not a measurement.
{"formula": "RbIrCdH6", "space_group": "P312", "property": "band gap", "method": {"name": "HSE06, without phonons or spin–orbit coupling, but for the values that name the coupling", "program": "dft", "known_error": "In our tests on nine compounds of Pd, Pt or Ir without moments, none an oxide, fluoride or chloride, HSE06 missed the measured gap by 0.3 eV on average, either way."}, "notes": ["If this gap lies between the filled and the empty d levels of Ir, excitations within that shell can absorb light far below it.", "HSE06's band edges were sought on its k-mesh, at points where the ground state's bands lie at or near their edges, and where its own levels pointed to a narrower gap. So a place that symmetry doesn't fix is usually taken from those bands, and is only rough.", "The change that spin–orbit coupling makes to the gap is from HSE06 made self-consistent with it.", "Coordinates of k are in the reciprocal axes of the conventional cell."], "structure": {"cell": {"a": 4.903, "c": 6.117}, "sites": [["Rb", "1a", 0, 0, 0], ["Ir", "1d", "1/3", "2/3", 0.5], ["Cd", "1f", "2/3", "1/3", 0.5], ["H", "6l", 0.0802, 0.3897, 0.3319]], "relaxed_in": "r²SCAN", "starting_structure": "a calculated one from the Alexandria database"}, "values": {"band_gap_eV": 3.86, "gap_type": "indirect", "valence_top_at": "near k = (0, 0, 0.32)", "conduction_bottom_at": "near k = (0.33, 0.33, 0.42)", "least_direct_gap_eV": 4.28, "least_direct_gap_at": "near k = (0.33, 0.33, 0.42)", "band_gap_with_spin_orbit_eV": 3.67, "least_direct_gap_with_spin_orbit_eV": 3.89}, "ground_state": {"method": "r²SCAN", "program": "dft", "energy_above_hull_meV_per_atom": 0, "band_gap_eV": 3.2, "band_gap_with_spin_orbit_eV": 2.99, "magnetic_order": "none"}, "run_times": {"this_property": ["HSE06 single point with band energies, 2 runs (9 atoms, 48 k-points): 8 s (bands at 5 k-points) and 16 s (bands at 3 k-points) on 16 vCPUs.", "HSE06+SOC single point with band energies (9 atoms, 48 k-points, bands at 3 k-points): 1.9 min on 16 vCPUs (Intel Xeon).", "Together these used 37 vCPU-minutes."]}}